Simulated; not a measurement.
{"formula": "SrRuSbO6", "space_group": "P312", "property": "altermagnetism and spin splitting", "method": {"name": "r²SCAN", "program": "dft", "known_error": "Its classing of a given order agreed with a second analysis for all 137 antiferromagnets in our tests, so it is as sure as the calculated order and structure."}, "notes": ["These values belong to the calculated collinear order, which may well not be the real one, and another order would have others.", "The values leave out spin–orbit coupling.", "The remaining notes are on the crystal's structure and ground state.", "The magnetic orders were compared without spin–orbit coupling, which is strong on Ru, and can change which is lowest.", "r²SCAN can choose the wrong magnetic order, or give one to a crystal that really has none."], "caution": "The crystal's structure or ground state is in some doubt; see the notes after the results.", "values": {"is_altermagnet": false, "largest_spin_moment_within_a_sphere_μB": 1.57}, "structure": {"cell": {"a": 5.244, "c": 5.373}, "sites": [["Sr", "1a", 0, 0, 0], ["Ru", "1d", "1/3", "2/3", 0.5], ["Sb", "1f", "2/3", "1/3", 0.5], ["O", "6l", 0.0053, 0.3781, 0.7024]], "relaxed_in": "r²SCAN", "starting_structure": "a calculated one from the Alexandria database"}, "ground_state": {"method": "r²SCAN", "program": "dft", "energy_above_hull_meV_per_atom": 22, "magnetic_order": "antiferromagnetic"}, "notes_on_the_results": {"notes": ["In the calculated order, spins are opposed in 2/3 of the Ru–Ru pairs at 5.24 Å and in all at 5.37 Å. The real crystal's pattern can be another.", "It isn't an altermagnet, since a translation takes one spin's atoms to the other's, which makes the two spins' bands the same at every k-point. None of the orders that were searched is one.", "The remaining notes are on the crystal's structure and ground state.", "A non-collinear magnetic order, of which none was calculated, is likely to be lower.", "Without a U, the gap in r²SCAN of a compound with moments on an open d shell can be several times too narrow."]}}